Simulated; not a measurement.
{"formula": "BiTaO4", "space_group": "Pnna", "property": "each d shell's own U and V, and the gap and moments with them", "method": {"name": "linear response for U and V in r²SCAN, starting from the crystal as relaxed in r²SCAN", "program": "dft", "settings": {"element": "Ta"}, "run_in": "r²SCAN+U+V", "as_run": ["The DFT code calculated U and V by linear response in r²SCAN, without spin and with no atom moved, and repeated that until they were self-consistent."], "by_quantity": ["band gap: r²SCAN with its own U and V"], "in_general": "U, the repulsion within a d shell, and V, that with the ligands' p shells, come from their occupations' response to shifted levels, self-consistently in r²SCAN, on the ground state's structure and magnetic order. A U belongs to its functional and orbitals, here the 2+ ions'. Gaps missed measured ones by 0.4 eV on average in chlorides, bromides and chalcogenides, and 1 in oxides. MnF₂'s is over 3 eV too narrow. The DFT code calculates the states, their responses and each U and V. Our own scripts take means, gaps and orbitals' shares from its outputs, and the middle of any V that it gives only as a range.", "caveats": ["U and V are calculated, but the orbitals on which they act were chosen here partly for giving gaps nearer to some measured ones, perhaps including this crystal's."]}, "notes": ["The DFT code calculated U and V by linear response in r²SCAN, without spin and with no atom moved, and repeated that until they were self-consistent."], "structure": {"cell": {"a": 5.66, "b": 11.8, "c": 4.984}, "sites": [["Bi", "4c", 0.25, 0, 0.2209], ["Ta", "4d", 0.6363, 0.25, 0.25], ["O", "8e", 0.0848, 0.0977, 0.9123], ["O", "8e", 0.1435, 0.6959, 0.0059]], "relaxed_in": "r²SCAN", "starting_structure": "a measured one from the Crystallography Open Database"}, "values": {"mean_U_by_linear_response_in_r²SCAN_in_eV": 3.86, "mean_V_to_the_ligands_by_linear_response_in_r²SCAN_in_eV": 1.16, "band_gap_by_r²SCAN+U+V_in_eV": 3.64, "band_gap_by_r²SCAN+U_with_its_own_U_and_no_V_in_eV": 3.64, "largest_moment_of_an_atom_by_r²SCAN+U+V_in_μB": 0}, "notes_on_the_results": {"notes": ["U: Ta 3.86 eV. V: Ta–O 1.23 eV at 1.89 Å and 1.08 eV at 2.10 Å, with 1.16 eV at lengths between.", "Raising the d levels of one Ta atom drives electrons out of its shell at 0.308 per eV with the potential held, and at 0.155 once the other electrons have responded. U is roughly the difference of those two rates' reciprocals.", "Occupations of the natural d orbitals, out of 1: Ta, 2.54 electrons, 0.32 × 2, 0.22, 0.20 × 2 of each spin.", "Band gap: U and V give 3.64 eV, the same U alone gives 3.64 eV, and plain r²SCAN gives 3.54 eV.", "Within 0.3 eV of the k-mesh's band edges, the valence band is 97% O p, and the conduction band 11% Ta d, 6% O p and 82% other orbitals. Here d is counted on the 2+ ions' orbitals, and the other orbitals are all the rest, such as s bands and the other cations' empty shells."]}, "run_times": {"this_calculation": ["r²SCAN+U+V self-consistent Hubbard parameters by DFPT with ground states and bands (24 atoms, 8 k-points, 8-point q-mesh): 13 min on 16 vCPUs (Intel Xeon)."]}}